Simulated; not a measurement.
{"formula": "Ba3(PO4)2", "space_group": "R-3m", "property": "band gap under pressure", "method": {"name": "r²SCAN, from cells of slightly less and more volume with the shape and atoms relaxed, at 0 K", "program": "dft", "known_error": "In our tests of r²SCAN on nine mostly stiff crystals without moments, the gap's dE/d ln V was on average 1.0 eV from the measured one and its dE/dP 7 meV per GPa, though a soft crystal's error per GPa can be many times that."}, "notes": ["The remaining notes are on the crystal's structure and ground state.", "The gap in r²SCAN is typically 20 to 30% too narrow, by our tests."], "structure": {"cell": {"a": 5.613, "c": 21.063}, "sites": [["Ba", "3a", 0, 0, 0], ["Ba", "6c", 0, 0, 0.2088], ["P", "6c", 0, 0, 0.4075], ["O", "6c", 0, 0, 0.3345], ["O", "18h", 0.1501, 0.8499, 0.5674]], "relaxed_in": "r²SCAN", "starting_structure": "a measured one from the Crystallography Open Database"}, "values": {"gap_slope_with_pressure_meV_per_GPa": 47.5, "gap_slope_with_log_volume_eV": -3.81, "least_direct_gap_slope_with_log_volume_eV": -3.95, "hydrostatic_bulk_modulus_GPa": 80.3}, "ground_state": {"method": "r²SCAN", "program": "dft", "energy_above_hull_meV_per_atom": 0, "band_gap_eV": 5.94, "magnetic_order": "none"}, "notes_on_the_results": {"notes": ["With 2% less and more volume (steps of 0.02 in ln V), and the shape and atoms relaxed, the pressure changes by +1.71 and −1.51 GPa, which is a bulk modulus of 80.3 GPa. Each 1% of volume changes a by 0.33% and c by 0.34%.", "The r²SCAN gap changes by +77 meV when squeezed and by −75 meV when stretched, so dE/d ln V is −3.81 eV and dE/dP is 47.5 meV per GPa.", "The least direct gap changes by +80 meV when squeezed and by −78 meV when stretched, so its dE/d ln V is −3.95 eV and its dE/dP is 49.2 meV per GPa."]}, "run_times": {"this_property": ["r²SCAN relaxation in a fixed cell, 5 runs (13 atoms, 196 k-points): from 7 s (2 steps) to 8 s (3 steps) on 16 vCPUs (AMD EPYC), summing to 37 s.", "r²SCAN single point with band energies, 3 runs (13 atoms, 4×4×4 k-mesh, bands at 29 k-points): 10 to 11 s each on 4 vCPUs (AMD EPYC), summing to 31 s.", "Together these used 12 vCPU-minutes."]}}